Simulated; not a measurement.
{"formula": "Hf2(PO4)2(SO4)", "space_group": "Cc", "property": "effective masses", "method": {"name": "r²SCAN without spin–orbit coupling or phonons, as the bare bands' conductivity masses, averaged over each edge's carriers at 300 K", "program": "The DFT code and BoltzTraP2 26.3.1"}, "notes": ["A carrier's mass is the harmonic mean over directions.", "The distance to the next band is the least at one k-point, among the states within 0.1 eV of the edge.", "Values are capped at 50 mₑ. A heavier mass is only rough, and the interpolation's noise can make it far too light.", "Coordinates of k are in the reciprocal axes of the conventional cell.", "The remaining notes are on the crystal's structure and ground state.", "The gap in r²SCAN is typically 20 to 30% too narrow, by our tests."], "caution": "Some of these results are doubtful; see the notes after them.", "structure": {"cell": {"a": 15.363, "b": 8.843, "c": 9.178, "beta": 124.27}, "sites": [["Hf", "4a", 0, 0.2397, 0], ["Hf", "4a", 0.2163, 0.2516, 0.6455], ["P", "4a", 0.1081, 0.0335, 0.8229], ["P", "4a", 0.2479, 0.3921, 0.3245], ["S", "4a", 0.4642, 0.1054, 0.8215], ["O", "4a", 0.0383, 0.1346, 0.8528], ["O", "4a", 0.0341, 0.0641, 0.1603], ["O", "4a", 0.0578, 0.3263, 0.4772], ["O", "4a", 0.1481, 0.3238, 0.1642], ["O", "4a", 0.1771, 0.0674, 0.483], ["O", "4a", 0.1761, 0.1324, 0.7888], ["O", "4a", 0.2485, 0.3671, 0.49], ["O", "4a", 0.2497, 0.4378, 0.7953], ["O", "4a", 0.3451, 0.3168, 0.3492], ["O", "4a", 0.3718, 0.1765, 0.804], ["O", "4a", 0.4614, 0.0576, 0.3474], ["O", "4a", 0.4623, 0.1299, 0.6622]], "relaxed_in": "r²SCAN", "starting_structure": "a calculated one from the Materials Project"}, "values": {"electron_mass_mₑ": 7.1, "electron_masses_by_direction_mₑ": {"at 14° from c": 5.2, "at 14° from the normal to the bc plane": 7.8, "along b": 10}, "electron_density_of_states_mass_mₑ": 8.8, "effective_density_of_conduction_states_at_300_K_per_cm3": 6.5e+20, "conduction_bottom_at": "near k = (0.5, 0, −0.3)", "distance_to_the_next_conduction_band_eV": 0.0, "hole_mass_mₑ": 6.3, "hole_masses_by_direction_mₑ": {"along c": 2.4, "along b": 18, "normal to the bc plane": "over 50"}, "hole_density_of_states_mass_mₑ": 8.7, "effective_density_of_valence_states_at_300_K_per_cm3": 6.4e+20, "valence_top_at": "zone-boundary point k = (1, 0, 0)", "distance_to_the_next_valence_band_eV": 0.05}, "ground_state": {"method": "r²SCAN", "program": "dft", "energy_above_hull_meV_per_atom": 0, "magnetic_order": "none"}, "notes_on_the_results": {"notes": ["Holes, whose edge lies at the zone-boundary point k = (1, 0, 0): 2.40 mₑ along c, 18.4 along b and 180 normal to the bc plane, with a harmonic mean of 6.30. Their density-of-states mass, with all bands and valleys, is 8.68 mₑ. At the edge's own wavevector, the next band lies 0.28 eV lower. Among the states within 0.1 eV of the edge, that vertical distance falls to about 0.05 eV."], "on_the_method": {"known_error": "We have no test on bands as narrow as its electrons' and holes', whose masses depend strongly on the functional, and whose real carriers often hop as small polarons."}}, "run_times": {"this_property": ["r²SCAN single point with band energies, 6 runs (34 atoms, 3×3×3 k-mesh): from 13 s (bands at 1 k-point) to 2.1 min (bands at 271 k-points) on 16 vCPUs (AMD EPYC), summing to 8.5 min.", "BoltzTraP2, band interpolation and Boltzmann transport (34 atoms, 15 bands, 432 irreducible k-points): 6 s on 4 vCPUs (AMD EPYC).", "Together these used 2.3 vCPU-hours."]}}